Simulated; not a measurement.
{"step": "cyclo[CH2CH2CH2CH2CH]* → cyclo[CH2CH2CH2CHCH]* + H*", "face": "IrAl(110)", "about": "Part of a network of reactions for the thermal atomic layer deposition of IrAl on itself. The slab was cut from the crystal at rev-vdW-DF2's lattice (a = 3.006 Å), and is 6.5 Å thick, with its lowest 50% of atoms held and Al and Ir outermost. In rev-vdW-DF2 it had the lowest surface energy, by only 1 to 3%, of 8 endings of 5 low-index faces that aren't polar, each in its smallest cell, at chemical potentials midway between those of the film's equilibria with its two neighbouring solids. In rev-vdW-DF2's tests of this slab with Cl, CO and an adatom, a finer k-mesh than the energies' moved an energy of adsorption by up to 0.04 eV (2.2%), a wider cell (where the site was the same) by 0.02 eV (1.0%), and more held layers by 0.08 eV (4.1%), where the percentages are of those energies' mean size.", "method": "Plane-wave PAW DFT in our DFT code. rev-vdW-DF2 made the structures and vibrations, from starts that learned potentials proposed, and r²SCAN+rVV10, optB88-vdW and RPBE are single points on those structures. optB88-vdW is close kin to rev-vdW-DF2, so their agreement shows little, and RPBE has no dispersion, so it binds large fragments too weakly. A star marks what is adsorbed. Each fragment is alone in its cell on a clean face, where a film that grows is crowded and rough. Energies are electronic, with no zero-point energy unless they say so. The slab is Al32Ir32, with its lowest 32 atoms held, in a cell of 1.02 nm² by 25 Å, with a dipole correction. Its k-mesh is 2×2 shifted for structures and 3×3 for energies, which are extrapolated from a Gaussian smearing of 0.2 eV. Each energy had a search for lower electronic states. rev-vdW-DF2's also tested for a magnet, and the other methods have spin only where it found one. Wavenumbers are with the slab held still, so by the reduced mass the stretch of a bond to one of its atoms is too low, by up to about half where that atom is much the lighter. Reactants and products are each at their lowest found, and apart, from runs that aren't among those timed here. Atoms count as bonded within 1.22 times the sum of their covalent radii plus 0.1 Å, and hollows of different stacking aren't told apart.", "search": "The learned potential PET-MAD began 18 scans and 40 guesses with the bonds half made, and refined the lowest, which it also tried at 24 other places. Another learned potential climbed from 32 copies of the lowest tops. DFT tried 4 of the lowest paths, and a lower one may exist. Moves between sites and conformers are taken to be faster than the step. One calculator jumped between all these structures, which is the likely cause of any warning on its trajectory's energy.", "known_errors": ["Against 15 barriers of small molecules on Ru, Rh, Ir and NiAl, derived from measurements (three are those of functionals that match molecular beams, one of them RPBE), the mean absolute error was 0.41 eV (46% of the mean size) in rev-vdW-DF2, 0.50 (55%) in r²SCAN+rVV10, 0.35 (39%) in optB88-vdW and 0.16 (18%) in RPBE. On average rev-vdW-DF2 put the 7 from the gas 0.56 eV (77%) too low, the 5 splittings on the surface 0.29 eV (31%) too low and the 3 recombinations 0.28 eV (22%) too high. In rev-vdW-DF2, 29 differences between them of over 0.2 eV (0.87 on average) were 58% off, and 86% had the right sign. So rev-vdW-DF2 missed our pass mark (0.2 eV and 25%, with differences under 50% off and 85% right in sign). RPBE met it. Trends between faces are barely tested. No measured case had a halogen, a precursor or a large ligand, or was on Mo or a silicide.", "A random 162 steps were searched again on PET-MAD alone, about three times as hard and from another seed. In rev-vdW-DF2 its top was over 0.1 eV lower (about 14% of a typical barrier) in 24, and that much higher in 11. Only 10 of the lower ones were converged saddles that lead to the products, and those were at most 0.5 eV lower.", "As a test of the program alone, VASP made r²SCAN+rVV10 single points on the same structures for 1099 steps of smaller fragments without spin. Its barriers differed from our DFT code's by a mean 0.004 eV (0.6% of their mean size), and by at most 0.03."], "outcome": "The top is a saddle that was converged on DFT's forces, with a negative curvature along its mode. DFT relaxations from its two sides gave the structures before and after it. Those could stop at 0.05 eV/Å, so either may be a shelf and no true minimum.", "top_above_the_reactants_eV": {"rev-vdW-DF2": 0.46, "r²SCAN+rVV10": 0.4, "optB88-vdW": 0.58, "RPBE": 0.67, "range": "0.27 eV, 51% of their mean size (0.18 eV without RPBE)"}, "reaction_energy_eV": {"rev-vdW-DF2": -0.78, "r²SCAN+rVV10": -0.96, "optB88-vdW": -0.66, "RPBE": -0.45, "range": "0.51 eV, 72% of their mean size (0.30 eV without RPBE)", "signs": "agree"}, "rates": {"about": "By transition-state theory, at kT/h over the highest in free energy of the top and the two sides, with no tunnelling, diffusion or count of equivalent paths. Where two fragments meet, a constant is per site, and is to be multiplied by both coverages. The adsorbate's atoms vibrate harmonically on a rigid slab, with imaginary modes and those under 50 cm⁻¹ raised to that, which understates the entropy of what is loosely bound.", "°C": [200, 300, 400], "forward": {"rev-vdW-DF2_zero_point_change_to_the_top_eV": -0.14, "rev-vdW-DF2_prefactor_over_the_top_at_300_°C_per_s": "1.2e+12", "log10_rate_constant_per_s": {"rev-vdW-DF2": [8.6, 9.3, 9.7], "r²SCAN+rVV10": [9.3, 9.8, 10.2], "optB88-vdW": [7.3, 8.2, 8.8], "RPBE": [6.4, 7.5, 8.2], "range": [2.9, 2.3, 2.0], "range_without_RPBE": [2.0, 1.6, 1.4]}}, "backward": {"rev-vdW-DF2_zero_point_change_to_the_top_eV": 0.01, "rev-vdW-DF2_prefactor_over_the_top_at_300_°C_per_s": "5.7e+12", "log10_rate_constant_per_s": {"rev-vdW-DF2": [-0.6, 1.8, 3.4], "r²SCAN+rVV10": [-1.8, 0.7, 2.5], "optB88-vdW": [-0.6, 1.8, 3.4], "RPBE": [0.8, 2.9, 4.4], "range": [2.6, 2.2, 1.9], "range_without_RPBE": [1.2, 1.1, 0.9]}}}, "in_rev-vdW-DF2": {"apart": {"cyclo[CH2CH2CH2CH2CH]*": "C to 1 Ir", "cyclo[CH2CH2CH2CHCH]*": "C to 1 Ir (×2)", "H*": "H to 1 Ir"}, "along_the_path": {"before": {"eV_against_the_top_on_the_structures_mesh": -0.52, "parting_C12–H14_Å": 1.11, "bonded": "C to 1 Ir"}, "top": {"eV_against_the_top_on_the_structures_mesh": 0.0, "parting_C12–H14_Å": 1.58, "bonded": "C to 1 Ir (×2); H to 1 Ir"}, "after": {"eV_against_the_top_on_the_structures_mesh": -0.51, "parting_C12–H14_Å": 2.68, "bonded": "C to 1 Ir (×2); H to 2 Ir"}}, "at_the_top": {"bonds_to_the_slab_Å": {"C1–Ir(s)": [2.16], "C12–Ir(s)": [2.37], "H14–Ir(s)": [1.63]}, "own_bonds_Å": {"C1–C3": 1.54, "C3–C6": 1.54, "C6–C9": 1.54, "C1–C12": 1.53, "C9–C12": 1.55}, "bader_charge_e": -0.17, "bader_charges_e": {"C1": -0.11, "C3": 0.04, "C6": 0.04, "C9": 0.03, "C12": -0.1}, "work_function_eV": {"clean": 5.22, "with_it": 4.45}, "d_band_centre_of_the_bonded_atoms_when_clean_eV": -1.69, "largest_move_of_a_slab_atom_Å": 0.2, "wavenumbers_cm-1": "681i 44 63 111 186 236 260 344 381 524 570 650 827 847 857 897 902 951 985 1012 1040 1043 1132 1157 1194 1244 1267 1276 1281 1293 1426 1433 1443 2076 2891 2894 2910 2937 2987 2988 2993 3008", "structure_Å": "C1 0.00 0.00 1.99; H2 1.00 -0.32 2.32; C3 -0.51 1.08 2.96; H4 0.31 1.70 3.34; H5 -1.24 1.76 2.48; C6 -1.25 0.27 4.05; H7 -0.52 -0.22 4.72; H8 -1.93 0.88 4.66; C9 -1.99 -0.78 3.21; H10 -2.85 -0.28 2.72; H11 -2.39 -1.63 3.78; C12 -0.93 -1.21 2.18; H13 -0.40 -2.11 2.51; H14 -2.16 -1.78 1.37; Ir(s) 0.26 0.51 -0.10; Ir(s) -1.38 -1.88 -0.06"}}, "run_times": ["a search for a fragment's poses with the learned potential PET-MAD (78 atoms): 306 s on 16 vCPUs (AMD EPYC).", "a search for a step's saddles with the learned potential PET-MAD (78 atoms): 580 s on 16 vCPUs (AMD EPYC).", "rev-vdW-DF2 search for a saddle and its ends in our DFT code, with the learned potential PET-MAD choosing the steps, 2 runs (78 atoms): 504 to 826 s each on 16 vCPUs (AMD EPYC, Intel Xeon).", "rev-vdW-DF2 relaxation of a slab in our DFT code (64 atoms): 18 s on 16 vCPUs (AMD EPYC).", "rev-vdW-DF2 single point on a slab in our DFT code, with a search for lower electronic states, 3 runs (64 to 78 atoms): 13 to 253 s each on 16 vCPUs (AMD EPYC).", "r²SCAN+rVV10 single point on a slab in our DFT code, with a search for lower electronic states, 2 runs (64 to 78 atoms): 79 to 97 s each on 16 vCPUs (AMD EPYC).", "optB88-vdW single point on a slab in our DFT code, with a search for lower electronic states, 2 runs (64 to 78 atoms): 30 to 35 s each on 16 vCPUs (AMD EPYC).", "RPBE single point on a slab in our DFT code, with a search for lower electronic states, 2 runs (64 to 78 atoms): 19 to 27 s each on 16 vCPUs (AMD EPYC).", "searches for saddles and their ends with a learned potential, and not DFT (78 atoms): 7 s on one shared H100.", "rev-vdW-DF2 force constants of an adsorbate by finite differences in our DFT code, 3 runs (78 atoms): 255 to 387 s each on 16 vCPUs (AMD EPYC)."]}